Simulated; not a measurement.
{"formula": "Na3PrAc2Te6", "space_group": "C2/m", "property": "refractive index and optical absorption", "method": {"name": "r²SCAN+rVV10 by independent particles, moved to HSE06's gap, without excitons, local fields, phonons or spin–orbit coupling", "program": "our DFT code", "known_error": "We have no test with 4f electrons held in the core, and in our tests on 54 other crystals with direct gaps over 1.2 eV, it missed the refractive index measured below the gap by 3% on average."}, "notes": ["If p, d or f levels of Te form a band edge, spin–orbit coupling mixes them, which can brighten a weak or forbidden transition, though not one that parity forbids, and can shrink the spread between polarisations. The 4f electrons of Pr are held in the core, so every transition from or to them is missing, and the real crystal can absorb light below these onsets.", "The onsets share the error of HSE06's gap. In our tests on six semiconductors with 4f electrons in the core, HSE06's gap was narrower than the measured one, mostly an edge of absorption, by 0.35 eV on average and by up to 0.6.", "Coordinates of k are in the reciprocal axes of the conventional cell.", "The remaining notes are on the crystal's structure and ground state.", "Pr is calculated as trivalent, with its 4f electrons held in the core, so their moment and levels are left out. Its PAW file is pslibrary's, regenerated with an added f projector that was set by agreement with VASP.", "The gap in r²SCAN+rVV10 is typically 20 to 30% too narrow, by our tests.", "With spin–orbit coupling a gap in r²SCAN+rVV10 is usually too narrow, so it needn't be nearer the real one than the gap without.", "The ground state's values with spin–orbit coupling are our DFT code's without it, plus the changes that VASP finds in r²SCAN, since our DFT code can't add it with our PAW files that hold 4f electrons in the core."], "caution": "Some of these results are doubtful; see the notes after them.", "structure": {"cell": {"a": 20.101, "b": 4.683, "c": 9.202, "beta": 101.73}, "sites": [["Na", "2a", 0, 0, 0], ["Na", "4i", 0.3331, 0, 0.6668], ["Pr", "2c", 0, 0, 0.5], ["Ac", "4i", 0.3347, 0, 0.17], ["Te", "4i", 0.1635, 0, 0.5755], ["Te", "4i", 0.1656, 0, 0.0857], ["Te", "4i", 0.4979, 0, 0.7406]], "relaxed_in": "r²SCAN+rVV10", "starting_structure": "a calculated one from the Alexandria database"}, "values": {"refractive_index_at_long_wavelengths": 2.53, "electronic_permittivity": 6.41, "refractive_index_at_589_nm": 2.83, "refractive_index_at_589_nm_by_polarisation": {"at 36° from c": 2.71, "at 47° from a": 2.88, "along b": 2.89}, "birefringence_at_long_wavelengths": 0.116, "birefringence_at_589_nm": 0.182, "abbe_number": null, "onset_of_direct_absorption_at_1_per_μm_eV": 2.74, "onset_above_band_gap_eV": 0.68, "onset_of_direct_absorption_at_10_per_μm_eV": 2.83, "direct_absorption_at_589_nm_per_μm": 0, "efficiency_of_an_ideal_solar_cell_0.5_μm_thick_by_direct_absorption_percent": 8.1}, "ground_state": {"method": "r²SCAN+rVV10", "program": "our DFT code", "energy_above_hull_meV_per_atom": 4, "magnetic_order_without_4f_moments": "none"}, "notes_on_the_results": {"notes": ["Every transition is moved up by 0.34 eV, which makes the least direct gap 2.19 eV, as in HSE06. The band gap in HSE06 is 2.06 eV, and without phonons nothing is absorbed between the two.", "The transition across r²SCAN+rVV10's least direct gap, at a point near k = (0.42, 0, 0.06), is weak: its Kane energy 2|p|²/m is 0.02 eV, as a mean over polarisations. The first transition at that point whose mean Kane energy is 1 eV or more lies 0.69 eV higher.", "Direct absorption that is under 1 per μm, but can still matter in a thick piece, begins at the least direct gap of 2.19 eV.", "Some polarisation reaches 1 per μm at 2.67 eV, and at 2.77 eV all of them do, a spread of 0.10 eV. The first polarisation lies along b and the last at 31° from a, 90° apart.", "Up to 9 eV, the mean ε₂, smoothed by 0.1 eV, has peaks of 8.9 at 3.3 eV and 11 at 5.5 eV.", "The mean index rises by 0.3623 from 656 to 486 nm, for an Abbe number of 5.1, which doesn't count, since the crystal absorbs at or near those wavelengths.", "Sunlight (AM1.5G) offers 13.3 mA/cm² above the band gap of 2.06 eV, of which a film 500 nm thick on a mirror, with no reflection at its front, absorbs 5.1 by direct transitions. With only the radiative loss of a perfect absorber with that gap, a film's efficiency would be 8.1%.", "Spin–orbit coupling, which is left out, narrows the least direct gap by an estimated 0.22 eV, and may move the onsets by as much. The absorption at 589 nm could then be much stronger.", "The remaining notes are on the crystal's structure and ground state.", "The ground state's band edges weren't searched for again with spin–orbit coupling, so its gap with that may be too wide."]}, "run_times": {"this_property": ["Our DFT code, HSE06 single point with band energies (12 atoms, 25 k-points, bands at 9 k-points): 7.9 min on 32 vCPUs (Intel Xeon).", "Our DFT code, r²SCAN+rVV10 single point with independent-particle optics, 2 runs (12 atoms, 36 k-points): 55 s (1 k-point for the optics, 54 empty bands) and 27 min (102 empty bands, k·p interpolation between the k-points) on 4 vCPUs (Intel Xeon).", "Together these used 6.1 vCPU-hours."]}}